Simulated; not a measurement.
{"formula": "C21H15FO2", "space_group": "P2_1", "property": "refractive index and optical absorption", "method": {"name": "r²SCAN+rVV10 by independent particles, moved to HSE06's gap, without excitons, local fields, phonons or spin–orbit coupling", "program": "dft", "known_error": "In our tests on three crystals of molecules or rare-gas atoms the refractive index was 6 to 9% too high, partly because their relaxed cells are denser than the measured ones."}, "notes": ["Local fields, which are strong in a molecule or a molecular ion, would lower the index most along its bonds, and can halve the birefringence, though they hardly changed a carbonate's.", "The onsets rest on HSE06's gap, which is too narrow in such crystals, and leave out excitons, which lower a real edge and so take back much of that error, or reverse it. In our two tests, that gap lay 0.3 and 0.4 eV above the measured edge of absorption.", "Coordinates of k are in the reciprocal axes of the conventional cell.", "The remaining notes are on the crystal's structure and ground state.", "In a crystal of molecules, the gap in r²SCAN+rVV10 was typically 35 to 45% narrower than by G₀W₀ in our tests."], "values": {"refractive_index_at_long_wavelengths": 1.8, "electronic_permittivity": 3.24, "refractive_index_at_589_nm": 1.85, "refractive_index_at_589_nm_by_polarisation": {"nearly perpendicular to the ab plane": 1.77, "along b": 1.85, "at 9° from a": 1.93}, "birefringence_at_long_wavelengths": 0.138, "birefringence_at_589_nm": 0.161, "abbe_number": 19, "onset_of_direct_absorption_at_1_per_μm_eV": 3.9, "onset_above_band_gap_eV": 0.02, "onset_of_direct_absorption_at_10_per_μm_eV": 3.94, "direct_absorption_at_589_nm_per_μm": 0, "efficiency_of_an_ideal_solar_cell_0.5_μm_thick_by_direct_absorption_percent": 0.1}, "structure": {"cell": {"a": 6.118, "b": 15.113, "c": 8.036, "beta": 96.58}, "sites": [["C", "2a", -0.013, 0, 0.2657], ["C", "2a", 0.0236, 0.7678, 0.7952], ["C", "2a", 0.0367, 0.3536, 0.2505], ["C", "2a", 0.0588, 0.5119, 0.9056], ["C", "2a", 0.0875, 0.049, -0.0043], ["C", "2a", 0.1082, 0.9006, 0.6616], ["C", "2a", 0.1922, 0.0277, 0.3407], ["C", "2a", 0.2202, 0.7294, 0.7554], ["C", "2a", 0.2115, 0.1669, 0.6247], ["C", "2a", 0.2629, 0.0129, 0.5252], ["C", "2a", 0.292, 0.0756, 0.0731], ["C", "2a", 0.2839, 0.2441, 0.7062], ["C", "2a", 0.3061, 0.8641, 0.6238], ["C", "2a", 0.344, 0.0652, 0.2445], ["C", "2a", 0.3638, 0.7771, 0.6691], ["C", "2a", 0.3555, 0.0958, 0.6132], ["C", "2a", 0.3545, 0.6827, 0.2383], ["C", "2a", 0.4209, 0.8363, 0.1327], ["C", "2a", 0.4203, 0.9319, 0.5407], ["C", "2a", 0.426, 0.6045, 0.3188], ["C", "2a", 0.4972, 0.7533, 0.2229], ["H", "2a", 0.0434, 0.0561, 0.8622], ["H", "2a", 0.0419, 0.1615, 0.5686], ["H", "2a", 0.0846, 0.2287, 0.136], ["H", "2a", 0.1349, 0.4717, 0.6622], ["H", "2a", 0.1885, 0.3828, 0.2201], ["H", "2a", 0.1705, 0.2989, 0.7128], ["H", "2a", 0.1836, 0.6889, 0.1857], ["H", "2a", 0.2574, 0.6621, 0.7948], ["H", "2a", 0.2426, 0.8436, 0.1247], ["H", "2a", 0.3102, 0.5511, 0.3295], ["H", "2a", 0.4099, 0.1044, -0.0021], ["H", "2a", 0.4644, 0.8359, 0.0043], ["H", "2a", 0.4978, 0.8944, 0.1943], ["H", "2a", 0.5167, 0.7491, 0.6365], ["H", "2a", 0.5036, 0.0848, 0.3056], ["O", "2a", 0.074, 0.9846, 0.6071], ["O", "2a", 0.4008, 0.4298, 0.5112], ["F", "2a", 0.2581, 0.4862, 0.9801]], "relaxed_in": "r²SCAN+rVV10", "starting_structure": "a measured one from the Crystallography Open Database"}, "ground_state": {"method": "r²SCAN+rVV10", "program": "dft", "energy_above_hull_meV_per_atom": 212, "magnetic_order": "none"}, "notes_on_the_results": {"notes": ["Every transition is moved up by 0.84 eV, which makes the least direct gap 3.90 eV, as in HSE06. That is also its band gap, to within 0.02 eV.", "The transition across r²SCAN+rVV10's least direct gap, at a point near k = (0.43, 0.08, 0.04), is weak: its Kane energy 2|p|²/m is 0.41 eV, as a mean over polarisations. Several states lie at each end, and the Kane energy is summed over those at one end. The first transition at that point whose mean Kane energy is 1 eV or more lies 1.03 eV higher. But absorption is strong just above that gap, so the transition across the least direct gap doesn't describe the edge.", "The polarisations' onsets lie close together: their spread, from where one reaches 1 per μm to where all do, is 0.05 eV.", "Up to 11 eV, the mean ε₂, smoothed by 0.1 eV, has peaks of 1.9 at 4.1 eV, 5.6 at 5.8 eV and 0.87 at 7.9 eV.", "The remaining notes are on the crystal's structure and ground state.", "Its volume ends 7% smaller than in the measured structure from which it began. The calculation leaves out thermal and zero-point expansion."]}, "run_times": {"this_property": ["HSE06 single point with band energies (78 atoms, 8 k-points, bands at 6 k-points): 63 s on 32 vCPUs (Intel Xeon).", "r²SCAN+rVV10 single point with independent-particle optics (78 atoms, 24 k-points, 12-point k-mesh for the optics, 301 bands, k·p interpolation between the k-points): 92 s on 16 vCPUs (Intel Xeon).", "r²SCAN+rVV10 single point with independent-particle optics (78 atoms, 24 k-points, 1 k-point for the optics, 108 empty bands): 82 s on 16 vCPUs (Intel Xeon).", "Together these used 80 vCPU-minutes."]}}